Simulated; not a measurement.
{"formula": "ScMn6P4", "space_group": "P-6m2", "property": "magnetic ground state among collinear orders", "method": {"name": "r²SCAN", "program": "dft", "known_error": "On metals of V to Ni other than oxides and halides in our tests, it told rightly whether a magnet has a net moment or is an antiferromagnet in 82 of 96, made strong magnets' net moments 14% too large on average, and gave moments to 13 of 22 that have no magnetic order. Its competing phases and elements may have used one too. Put on one zero, their energies agreed within 0.13 meV per atom in nine of ten, but about one magnetic run in fifty ended in another state."}, "notes": ["The moments are spins alone, and a site's is that within a sphere whose radius is about 0.4 of its atom's shortest bond.", "A label such as Mn1 counts that element's sites, in the structure's order.", "Plain r²SCAN's moments in the antiferromagnetic metals that we tested were about right where the measured ones are large, but 1 to 2 μB too high where those are about 2 μB or less. Plain r²SCAN also gives moments, small or large, to many metals that have no magnetic order."], "caution": "Some of these results are doubtful; see the notes after them.", "structure": {"cell": {"a": 6.955, "c": 3.415}, "sites": [["Sc", "1a", 0, 0, 0], ["Mn", "3j", 0.5341, 0.4659, 0], ["Mn", "3k", 0.203, 0.797, 0.5], ["P", "1c", "1/3", "2/3", 0], ["P", "3k", 0.8215, 0.1785, 0.5]], "relaxed_in": "r²SCAN", "starting_structure": "a calculated one, made by putting other elements into a structure from the Materials Project or the Crystallography Open Database and relaxing it with the learned potential PET-OMat"}, "values": {"magnetic_order": "antiferromagnetic", "kind_of_order_is_decided_in_this_method": true, "net_moment_μB_per_formula_unit": 0.0, "site_moments_μB": {"Sc": [0.05, -0.05], "Mn1": [2.86, -2.86], "Mn2": [2.68, -2.68, 2.39, -2.39], "P1": [0.14, -0.14], "P2": [0.13, -0.13, 0.0]}, "list_of_orders": [{"order": "the ground state's order (spins opposed in none of the Mn1–Mn2 pairs at 2.72 Å, 2/3 of the Mn1–Mn1 pairs at 2.78 Å, none of the Mn1–Mn2 pairs at 4.33 Å and 2/3 at 4.37 Å)", "energy_meV_per_magnetic_atom": -59}, {"order": "spins opposed in 1/3 of the Mn1–Mn2 pairs at 2.72 Å, 2/3 of the Mn1–Mn1 pairs at 2.78 Å, all of the Mn1–Mn2 pairs at 4.33 Å and all at 4.37 Å", "energy_meV_per_magnetic_atom": -14.6}, {"order": "spins opposed in 1/3 of the Mn1–Mn2 pairs at 2.72 Å, 2/3 of the Mn1–Mn1 pairs at 2.78 Å, 2/3 of the Mn1–Mn2 pairs at 4.33 Å and 2/3 at 4.37 Å", "energy_meV_per_magnetic_atom": -12.2}, {"order": "parallel spins", "energy_meV_per_magnetic_atom": 0}, {"order": "spins opposed in all of the Mn1–Mn2 pairs at 2.72 Å, none of the Mn1–Mn1 pairs at 2.78 Å, all of the Mn1–Mn2 pairs at 4.33 Å and all at 4.37 Å", "energy_meV_per_magnetic_atom": 73}]}, "ground_state": {"method": "r²SCAN", "program": "dft", "energy_above_hull_meV_per_atom": 24}, "notes_on_the_results": {"notes": ["By their coarse meshes of k-points, the list's energies can be several meV off.", "Spins are parallel out to 2.73 Å, and opposed in 2/3 of the Mn1–Mn1 pairs at 2.77 Å and in none at 3.41 Å. The spins form (100) layers 1.6 to 2.2 Å apart, three up and three down.", "This is the lowest state found from 22 collinear starts. The list's distances and energies, per Mn, are from rougher runs with fewer k-points, on the structure relaxed from parallel spins. With the two compared states relaxed and with the full k-points, this state lies 62 meV per Mn below parallel spins. The list leaves out further states, from −1.1 up.", "By our own fit to the orders' energies, the couplings compete. So a non-collinear order, which this search leaves out, is likely to be lower.", "In its magnetic order, a distortion strains the crystal by up to 0.3% and shifts atoms by up to 0.03 Å, which is averaged out in the structure that is given."]}}